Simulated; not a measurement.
{"material": "amorphous In₄₄Ga₃₀Zr₂₆ oxide", "nominal_atomic_percent": {"Ga": 11.41, "In": 16.73, "O": 61.98, "Zr": 9.89}, "how_its_cells_were_made": "The learned potential PET-MAD-S 1.6 cooled 6 melts of about 100 atoms (starting temperature 3600 to 4000 K) at 79 to 250 K/ps, with its pressure corrected to DFT's, to 45% of their starting temperature, and then to 300 K in a few ps. VASP, in r²SCAN+rVV10 without spin, then relaxed each glass's atoms and volume at 0 K. Springs kept the hot anions from pairing. So fast a quench leaves more disorder than a real glass has, and the composition may really crystallise or unmix.", "cell": "Number 5 of 6. One cell's values scatter about the glass's.", "atoms_in_the_cell": {"Ga": 12, "In": 16, "O": 60, "Zr": 9}, "structure": {"method": "A learned potential's quench, last relaxed in r²SCAN+rVV10 by our DFT code.", "cubic_cell_side_angstrom": 10.736, "positions_angstrom": {"Ga": [[3.56, 9.02, 5.58], [8.78, 7.63, 6.97], [8.72, 0.3, 1.78], [0.72, 5.37, 3.13], [3.66, 9.21, 9.28], [9.42, 1.25, 8.08], [9.36, 9.96, 9.96], [3.84, 6.46, 7.41], [8.92, 7.03, 4.18], [3.03, 1.23, 7.43], [1.29, 3.95, 8.07], [2.38, 2.47, 2.51]], "In": [[6.54, 6.33, 2.24], [5.93, 9.8, 4.01], [0.34, 4.57, 0.27], [0.87, 9.67, 7.14], [1.17, 1.16, 10.37], [3.54, 4.75, 0.46], [1.03, 6.25, 6.0], [6.08, 9.27, 0.64], [5.96, 1.93, 5.6], [6.57, 9.82, 7.52], [1.37, 10.39, 3.26], [7.82, 3.35, 10.63], [5.55, 3.75, 8.01], [10.13, 8.16, 1.69], [3.93, 4.93, 4.11], [8.97, 4.43, 7.8]], "O": [[5.61, 6.11, 4.17], [0.0, 6.82, 4.29], [4.0, 3.2, 3.04], [10.63, 7.67, 7.34], [6.83, 3.15, 4.04], [2.19, 5.61, 7.76], [5.6, 5.84, 7.11], [8.53, 8.49, 5.36], [1.96, 5.03, 4.52], [9.41, 3.79, 1.12], [10.55, 5.35, 9.06], [0.06, 4.28, 6.63], [1.74, 4.07, 1.81], [7.69, 10.51, 3.31], [7.26, 0.3, 5.94], [6.39, 2.4, 9.5], [10.05, 10.05, 2.79], [4.24, 2.77, 0.55], [2.01, 8.65, 8.66], [6.31, 7.16, 0.28], [5.42, 10.08, 9.27], [2.79, 10.36, 6.59], [3.23, 9.33, 3.8], [9.99, 0.63, 0.32], [0.19, 0.19, 8.66], [2.98, 0.58, 9.26], [1.51, 3.21, 9.77], [4.79, 1.72, 7.57], [1.81, 2.48, 6.96], [2.08, 6.16, 10.55], [9.81, 1.42, 6.33], [8.12, 5.35, 3.87], [7.28, 3.41, 6.78], [10.28, 8.35, 10.29], [8.29, 7.58, 2.55], [5.47, 8.44, 2.52], [4.66, 5.06, 9.42], [7.74, 1.91, 1.68], [6.64, 4.24, 1.62], [4.54, 7.73, 8.54], [7.51, 5.01, 9.23], [10.42, 4.0, 3.83], [3.86, 8.95, 0.36], [5.35, 9.11, 5.9], [4.88, 3.83, 5.75], [7.47, 7.99, 8.19], [1.67, 1.7, 4.07], [9.48, 1.75, 3.89], [9.3, 2.77, 9.03], [10.74, 6.15, 1.65], [8.39, 5.93, 6.41], [8.09, 9.69, 0.58], [1.47, 8.59, 2.02], [3.86, 6.09, 2.09], [8.37, 10.52, 8.48], [2.94, 7.35, 6.0], [5.17, 0.99, 3.88], [5.51, 0.56, 1.04], [2.02, 0.95, 1.54], [0.29, 9.99, 5.19]], "Zr": [[6.24, 6.58, 9.15], [6.75, 4.96, 5.41], [5.66, 2.27, 2.3], [0.3, 2.62, 5.21], [4.85, 1.3, 10.04], [3.38, 8.06, 2.05], [9.07, 10.65, 4.8], [0.88, 7.11, 9.35], [8.62, 3.45, 2.97]]}}, "density": {"method": "The volume that VASP's r²SCAN+rVV10 gave after the learned potential's quench.", "known_error": "It was 4% from the measured density (root mean square) in 45 oxide glasses and dense films.", "g_per_cm3": 5.98}, "thermal_conductivity": {"method": "Calculated by the harmonic theory of Allen and Feldman, in r²SCAN+rVV10 without spin, by our plane-wave PAW DFT code. That relaxed the cell's atoms again at its volume, to 0.003 eV/Å, and found its force constants by perturbation theory, at 500 eV and Γ. They were interpolated to 4×4×4 wavevectors, with the long-ranged forces of the Born charges. A mode's diffusivity sums its couplings to the others by the heat flux, and we gave that sum's delta function a Gaussian's standard deviation of 1.1 meV, which is four spacings of the lower half of the modes. The modes have Bose–Einstein statistics, and the structure is frozen at every temperature. Anharmonicity, the long free paths of sound waves, any electrons' heat and a film's interfaces are left out.", "known_error": "It usually reads low, and it failed its check on films. For about 55 bulk oxide glasses at room temperature, it gave a median 0.8 of the measured value, and 0.65 to 1.1 for eight in ten. About a quarter of those were measured as diffusivities, which we multiplied by our own heat capacities. For 19 oxide and nitride films the median was 0.8 too, but that range was 0.5 to 1.6, and it predicted the changes between one laboratory's films no better than assuming none. In–Zn and In–Ga–Zn oxides read 0.45 to 0.75, and no oxide of Hf or Zr could be checked. Other temperatures are nearly unchecked, and the cold values can be much lower still, as Si₃N₄'s was at 100 K.", "at_300_k_w_per_m_k": 0.876, "along_x_y_and_z_at_300_k_w_per_m_k": [0.846, 0.843, 0.939], "by_temperature_w_per_m_k": {"100 K": 0.479, "150 K": 0.64, "200 K": 0.749, "250 K": 0.824, "300 K": 0.876, "400 K": 0.94, "500 K": 0.975, "600 K": 0.996}}, "dielectric_response": {"method": "Perturbation theory in r²SCAN+rVV10 by our DFT code, on a shifted 2×2×2 mesh, with the ions' part from the harmonic modes at Γ. One soft mode can dominate that part in a cell.", "known_error": "These weren't themselves checked against measurements. In 356 oxide cells both constants were a median 2% above those of a method in VASP, whose static constant erred by about 25% against measured oxides. That one was 1.6 to 1.8 times too high for five of nine films with much La or Zr, and only 0.4 to 0.6 of the four highest measured constants, those of Nb₂O₅, SrTa₂O₆, LaLuO₃ and a bismuth borate.", "electronic_dielectric_constant": 4.15, "static_dielectric_constant": 16.0, "mean_born_charges_e": {"Ga": 3.01, "In": 3.37, "O": -2.22, "Zr": 4.81}}, "notes_on_the_results": {"remarks": ["1 of the 6 melts showed Bragg peaks at first, and ended amorphous only when cooled again, faster."]}, "run_times": ["r²SCAN+rVV10 relaxation, perturbation theory with a field and Allen–Feldman sums in our DFT code (97 atoms): 594 s on 16 vCPUs (AMD EPYC)."]}